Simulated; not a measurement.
{"subject": "A step of wet etching: the Si–O bond of Si(OSiH₃)F₂–OSiH₃, attacked in water by H₂PO₄⁻, with 3 further water molecules", "context": "The cluster is a free molecule that stands for one site of SiO₂, with no lattice to hold it. The etchant is met in hot phosphoric acid. Clusters and etchants are crossed systematically, so this needn't be a workable etch, and one step's rate isn't a film's etch rate.", "cluster_smiles": "F[Si:1](F)(O[SiH3])[O:2][SiH3]", "etchant_smiles": "[O-:3]P(O)(O)=O", "numbered_atoms": "1 is the centre, 2 leaves it, and 3 or an atom like it attacks. Protons on N, O, S and halogens are free to move, so the names are of the starting forms.", "total_charge": -1, "method": {"search": "A learned potential (OrbMol-v2), with a correction for the solvent that we fitted to DFT, searched at random for the complexes, intermediates and saddles, with protons passing directly or by way of the other molecules. It kept only paths on which the named etchant breaks the named bond, though a water may bind the centre too, and which leave the cluster's other bonds whole. So an attack by another of the molecules, on another bond or on a capping group may be faster. Most of that search ran on a quicker network that we taught to copy the potential, which then refined the lowest. All structures are closed shells, so no path by way of radicals, or of the solid's own electrons and holes, was searched.", "structures_and_vibrations": "B3LYP-D4 in PySCF, in a C-PCM continuum of water with SMD's radii (but at least 2 Å for metals), then converged the lowest candidates, followed each saddle downhill to both its ends by relaxations in short steps, and gave the vibrations, by differences of its forces. Its basis is def2-SVP on H to F, and def2-TZVP on heavier atoms without the main groups' f functions, with diffuse functions on N, chalcogens and halogens. Every structure, vibration and energy here is from DFT or beyond. ", "energies": "Final energies are single points by PySCF, in the def2-TZVPD basis with density fitting, in SMD's continuum of water at 25 °C, with SMD18's radii for Br and I and at least 2 Å for each metal. Elements past Kr have def2's scalar-relativistic core potentials, and there is no other relativity, no spin–orbit coupling and no counterpoise correction. The second continuum is C-PCM, with 1.2 times the van der Waals radii (1.32 Å for H, and at least 2.4 Å for metals) and no surface tensions. The values in a vacuum are on the same structures. There most ions with two or more negative charges don't bind their last electrons, which only the basis holds in. CCSD(T) is a composite estimate of its basis limit in a vacuum, with ωB97M-V's solvation energy added: Hartree–Fock in quadruple zeta, MP2's correlation extrapolated from triple and quadruple zeta (both by PySCF), and Psi4's DLPNO-CCSD(T) less its local MP2 in triple zeta, with its normal cut-offs, but for a tight one on pairs and looser ones on triples. The bases are jun-cc-pV(n+d)Z for H, B to F and Al to Cl, cc-pwCVnZ for the d block, and aug-cc-pwCVnZ less its highest diffuse shell for the heavier p block, with core potentials from Cu on. The d block's outer cores and the heavier p block's d shells are correlated, and other cores are frozen. On 14 small reactions of ours, the local approximation was 0.014 eV (0.6% of their mean size) from canonical CCSD(T) on average, and at most 0.04 eV (3%), and bound every complex a little too weakly.", "charges_and_bond_orders": "Charges, Wiberg's bond orders (both in intrinsic atomic orbitals) and frontier levels are ωB97M-V's in SMD. Atoms are numbered by their lines in that point's own structure, and angles are in degrees.", "free_energies": "A free energy adds to each method's energy the zero-point and thermal terms of a rigid rotor and harmonic oscillator, with Grimme's free-rotor entropy for soft modes, at 1 mol/L. Each state is the lowest arrangement that was found for it, with no symmetry number or entropy of conformers, so values are for one bond. Changes of conformer and of hydrogen bonds, the moves of protons away from an intermediate's centre or within the reactants' and products' complexes, and a metal's uptake of water are all taken to be fast.", "barriers_and_rates": "The barrier is the largest rise in free energy along the path, from the separate reactants, their complex, or any intermediate that is reached before that rise's top. B3LYP-D4, with estimated thermal terms, judges which minima off the path are so reached. But where such a minimum seemed deep enough to raise the barrier, and its way in lay within about 30 kJ/mol of that top, ωB97M-V at 25 °C settles it for all methods. Every method's barrier is along the path that is lowest by ωB97M-V, which needn't be its own lowest. Rates are Eyring's, with no tunnelling or recrossing. The continuum is that of pure water at 25 °C at every temperature, which is a rough stand-in for a hot or concentrated bath, and its own entropy is counted in the energy. Bringing molecules together costs a gas's entropy here, so a barrier from the separate reactants probably grows too fast with temperature, by roughly 15 kJ/mol in 100 K, and these rates give no reliable activation energy."}, "known_errors": "These calculations missed their check against measurements, in every method. On 31 measured rates of molecules in water, ωB97M-V's barriers are 13 kJ/mol (17%) off on average, which is over a hundredfold in rate. It orders 49 of 53 clearly different pairs of molecules' rates rightly, but its differences are about as far off as the measured ones are large. Against 19 etch rates of Si, Ge and their compounds, each taken as one site's barrier, it's 27 kJ/mol (30%) off, and orders only 16 of 21 clear pairs rightly, so it doesn't predict selectivities. Its 22 activation energies are 30 kJ/mol (51%) too low on average. No molecule tested an oxidation, fluoride's attack on Si, or any bond of Si or Ge but Si–O, and nothing tested HfO₂, ZrO₂, a low-k film or any III–V compound but AlN. For Si–O bonds, ωB97M-V's barriers are 13 kJ/mol (19%) too high on average for four methylsiloxanes with H₃O⁺ and OH⁻, but 30 (30%) too low against six etch rates of silica. In our own tests, three new searches in place of the one, with an earlier and less thorough way of following them up, moved 102 barriers by 4 kJ/mol (6%) on average, 13 of them by over 10, and by at most 26. Converging and vibrating the structures again in a triple-zeta basis on every atom moved 21 smaller cases' barriers by 1.2 kJ/mol (1.4%) on average, and by at most 4. The forces leave out the grid's response. Adding it, on a finer grid, moved 34 structures' free energies by 0.3 kJ/mol on average (0.4% of a typical barrier), and by at most 3.", "separate_reactants": {"about": "The zero of every level is the cluster alone at 1 mol/L, and the etchant together with its waters at 1 mol/L, each in the continuum.", "cluster": {"centre": "Si2", "centre's_charge": 2.09, "centre's_neighbours": [{"atoms": "Si2–O6", "group": "O(Si), which leaves", "length_ang": 1.59, "bond_order": 0.78, "charge": -1.02, "hydrogen_bonds_accepted": 0}, {"atoms": "Si2–F1", "group": "F", "length_ang": 1.597, "bond_order": 0.64, "charge": -0.58, "hydrogen_bonds_accepted": 0, "angle_from_the_leaving_atom": 109}, {"atoms": "Si2–F3", "group": "F", "length_ang": 1.596, "bond_order": 0.64, "charge": -0.58, "hydrogen_bonds_accepted": 0, "angle_from_the_leaving_atom": 109}, {"atoms": "Si2–O4", "group": "O(Si)", "length_ang": 1.589, "bond_order": 0.78, "charge": -1.02, "hydrogen_bonds_accepted": 0, "angle_from_the_leaving_atom": 115}], "highest_filled_eV": -11.351, "lowest_empty_eV": 0.655, "imaginary_modes_counted_as_real_per_cm": ["36i"]}, "etchant_with_its_waters": {"molecules": "H₂PO₄⁻ + 3 H₂O", "highest_filled_eV": -10.132}}, "mechanism": "associative: the centre takes a new group, and the bond breaks afterwards", "lowest_path_found": [{"point": "the reactants' complex", "molecules": "Si₃H₆O₂F₂ + H₂PO₄⁻ + 3 H₂O", "free_energy_at_25_C_kJ_per_mol": {"ωB97M-V": 21.5, "PBE0-D3(BJ)": 27.3, "r²SCAN-D4": 21.9, "LC-ωPBE-D3(BJ)": 24.7, "ωB97M-V in C-PCM": 19.7}, "energy_without_thermal_terms_by_ωB97M-V_kJ_per_mol": -44.2, "centre": "Si2", "centre's_charge": 2.06, "centre's_neighbours": [{"atoms": "Si2–O6", "group": "O(Si), which leaves", "length_ang": 1.593, "bond_order": 0.78, "charge": -1.01, "hydrogen_bonds_accepted": 0}, {"atoms": "Si2–F1", "group": "F", "length_ang": 1.605, "bond_order": 0.63, "charge": -0.58, "hydrogen_bonds_accepted": 0, "angle_from_the_leaving_atom": 106}, {"atoms": "Si2–F3", "group": "F", "length_ang": 1.608, "bond_order": 0.62, "charge": -0.56, "hydrogen_bonds_accepted": 1, "angle_from_the_leaving_atom": 111}, {"atoms": "Si2–O4", "group": "O(Si)", "length_ang": 1.592, "bond_order": 0.78, "charge": -1.01, "hydrogen_bonds_accepted": 0, "angle_from_the_leaving_atom": 119}]}, {"point": "saddle 1", "what": "Between the two ends of its descents, Si2–O12 forms.", "unstable_mode_per_cm": "98i", "that_mode_mostly_changes": ["Si2–O12"], "free_energy_at_25_C_kJ_per_mol": {"ωB97M-V": 18.0, "PBE0-D3(BJ)": 26.2, "r²SCAN-D4": 21.6, "LC-ωPBE-D3(BJ)": 20.7, "ωB97M-V in C-PCM": 22.0}, "energy_without_thermal_terms_by_ωB97M-V_kJ_per_mol": -43.8, "note": "By ωB97M-V, with the thermal terms, it lies under a neighbouring minimum, and so is no barrier from that side.", "centre": "Si2", "centre's_charge": 2.02, "centre's_neighbours": [{"atoms": "Si2–O6", "group": "O(Si), which leaves", "length_ang": 1.612, "bond_order": 0.75, "charge": -1.01, "hydrogen_bonds_accepted": 0}, {"atoms": "Si2–F1", "group": "F", "length_ang": 1.603, "bond_order": 0.63, "charge": -0.57, "hydrogen_bonds_accepted": 0, "angle_from_the_leaving_atom": 116}, {"atoms": "Si2–F3", "group": "F", "length_ang": 1.628, "bond_order": 0.59, "charge": -0.61, "hydrogen_bonds_accepted": 0, "angle_from_the_leaving_atom": 100}, {"atoms": "Si2–O4", "group": "O(Si)", "length_ang": 1.612, "bond_order": 0.75, "charge": -1.02, "hydrogen_bonds_accepted": 0, "angle_from_the_leaving_atom": 120}, {"atoms": "Si2–O12", "group": "O(P)", "length_ang": 2.395, "bond_order": 0.16, "charge": -1.02, "hydrogen_bonds_accepted": 0, "angle_from_the_leaving_atom": 80}], "other_imaginary_modes_counted_as_real_per_cm": ["74i"]}, {"point": "intermediate 1", "what": "an adduct", "molecules": "Si₃H₈PO₆F₂⁻ + 3 H₂O", "free_energy_at_25_C_kJ_per_mol": {"ωB97M-V": 2.0, "PBE0-D3(BJ)": 6.8, "r²SCAN-D4": -0.7, "LC-ωPBE-D3(BJ)": 1.7, "ωB97M-V in C-PCM": -3.0}, "energy_without_thermal_terms_by_ωB97M-V_kJ_per_mol": -67.6, "centre": "Si2", "centre's_charge": 1.94, "centre's_neighbours": [{"atoms": "Si2–O6", "group": "O(Si), which leaves", "length_ang": 1.65, "bond_order": 0.7, "charge": -1.02, "hydrogen_bonds_accepted": 0}, {"atoms": "Si2–F1", "group": "F", "length_ang": 1.767, "bond_order": 0.44, "charge": -0.62, "hydrogen_bonds_accepted": 1, "angle_from_the_leaving_atom": 90}, {"atoms": "Si2–F3", "group": "F", "length_ang": 1.701, "bond_order": 0.49, "charge": -0.62, "hydrogen_bonds_accepted": 1, "angle_from_the_leaving_atom": 91}, {"atoms": "Si2–O4", "group": "O(Si)", "length_ang": 1.649, "bond_order": 0.71, "charge": -1.02, "hydrogen_bonds_accepted": 0, "angle_from_the_leaving_atom": 122}, {"atoms": "Si2–O12", "group": "O(P)", "length_ang": 1.697, "bond_order": 0.61, "charge": -0.97, "hydrogen_bonds_accepted": 0, "angle_from_the_leaving_atom": 119}]}, {"point": "saddle 2", "what": "Between the two ends of its descents, Si2–O14 forms.", "unstable_mode_per_cm": "69i", "that_mode_mostly_changes": ["Si2–O14"], "free_energy_at_25_C_kJ_per_mol": {"ωB97M-V": 30.6, "PBE0-D3(BJ)": 38.5, "r²SCAN-D4": 29.7, "LC-ωPBE-D3(BJ)": 30.8, "ωB97M-V in C-PCM": 25.9}, "energy_without_thermal_terms_by_ωB97M-V_kJ_per_mol": -39.9, "centre": "Si2", "centre's_charge": 1.93, "centre's_neighbours": [{"atoms": "Si2–O6", "group": "O(Si), which leaves", "length_ang": 1.705, "bond_order": 0.62, "charge": -1.01, "hydrogen_bonds_accepted": 1}, {"atoms": "Si2–F1", "group": "F", "length_ang": 1.659, "bond_order": 0.57, "charge": -0.61, "hydrogen_bonds_accepted": 0, "angle_from_the_leaving_atom": 152}, {"atoms": "Si2–F3", "group": "F", "length_ang": 1.698, "bond_order": 0.52, "charge": -0.61, "hydrogen_bonds_accepted": 0, "angle_from_the_leaving_atom": 89}, {"atoms": "Si2–O4", "group": "O(Si)", "length_ang": 1.669, "bond_order": 0.64, "charge": -1.01, "hydrogen_bonds_accepted": 1, "angle_from_the_leaving_atom": 105}, {"atoms": "Si2–O12", "group": "O(P)", "length_ang": 1.753, "bond_order": 0.55, "charge": -0.98, "hydrogen_bonds_accepted": 0, "angle_from_the_leaving_atom": 90}, {"atoms": "Si2–O14", "group": "OH₂", "length_ang": 2.846, "bond_order": 0.08, "charge": -0.79, "hydrogen_bonds_accepted": 0, "angle_from_the_leaving_atom": 78}]}, {"point": "intermediate 2", "what": "an adduct", "molecules": "Si₃H₁₀PO₇F₂⁻ + 2 H₂O", "free_energy_at_25_C_kJ_per_mol": {"ωB97M-V": 16.2, "PBE0-D3(BJ)": 24.7, "r²SCAN-D4": 13.6, "LC-ωPBE-D3(BJ)": 15.0, "ωB97M-V in C-PCM": 9.7}, "energy_without_thermal_terms_by_ωB97M-V_kJ_per_mol": -60.7, "centre": "Si2", "centre's_charge": 1.89, "centre's_neighbours": [{"atoms": "Si2–O6", "group": "O(Si), which leaves", "length_ang": 1.716, "bond_order": 0.58, "charge": -1.02, "hydrogen_bonds_accepted": 0}, {"atoms": "Si2–F1", "group": "F", "length_ang": 1.697, "bond_order": 0.51, "charge": -0.63, "hydrogen_bonds_accepted": 0, "angle_from_the_leaving_atom": 92}, {"atoms": "Si2–F3", "group": "F", "length_ang": 1.709, "bond_order": 0.49, "charge": -0.6, "hydrogen_bonds_accepted": 1, "angle_from_the_leaving_atom": 95}, {"atoms": "Si2–O4", "group": "O(Si)", "length_ang": 1.754, "bond_order": 0.54, "charge": -0.99, "hydrogen_bonds_accepted": 1, "angle_from_the_leaving_atom": 90}, {"atoms": "Si2–O12", "group": "O(P)", "length_ang": 1.779, "bond_order": 0.51, "charge": -0.98, "hydrogen_bonds_accepted": 0, "angle_from_the_leaving_atom": 173}, {"atoms": "Si2–O14", "group": "OH₂", "length_ang": 1.93, "bond_order": 0.38, "charge": -0.69, "hydrogen_bonds_accepted": 0, "angle_from_the_leaving_atom": 88}]}, {"point": "saddle 3", "what": "Between the two ends of its descents, H23 moves from O11 to O6.", "unstable_mode_per_cm": "150i", "that_mode_mostly_changes": ["O11–H23", "O6–H23"], "free_energy_at_25_C_kJ_per_mol": {"ωB97M-V": 33.7, "PBE0-D3(BJ)": 39.9, "r²SCAN-D4": 27.9, "LC-ωPBE-D3(BJ)": 29.2, "ωB97M-V in C-PCM": 34.3}, "energy_without_thermal_terms_by_ωB97M-V_kJ_per_mol": -42.5, "note": "By ωB97M-V, with the thermal terms, it lies under a neighbouring minimum, and so is no barrier from that side.", "centre": "Si2", "centre's_charge": 1.9, "centre's_neighbours": [{"atoms": "Si2–O6", "group": "OH(Si), which leaves", "length_ang": 1.858, "bond_order": 0.42, "charge": -0.87, "hydrogen_bonds_accepted": 0}, {"atoms": "Si2–F1", "group": "F", "length_ang": 1.689, "bond_order": 0.51, "charge": -0.62, "hydrogen_bonds_accepted": 0, "angle_from_the_leaving_atom": 87}, {"atoms": "Si2–F3", "group": "F", "length_ang": 1.672, "bond_order": 0.53, "charge": -0.63, "hydrogen_bonds_accepted": 0, "angle_from_the_leaving_atom": 171}, {"atoms": "Si2–O4", "group": "O(Si)", "length_ang": 1.703, "bond_order": 0.61, "charge": -1.03, "hydrogen_bonds_accepted": 0, "angle_from_the_leaving_atom": 93}, {"atoms": "Si2–O8", "group": "O(P)", "length_ang": 1.781, "bond_order": 0.51, "charge": -0.99, "hydrogen_bonds_accepted": 0, "angle_from_the_leaving_atom": 88}, {"atoms": "Si2–O13", "group": "OH₂", "length_ang": 1.901, "bond_order": 0.41, "charge": -0.7, "hydrogen_bonds_accepted": 0, "angle_from_the_leaving_atom": 86}], "other_changing_bonds": [{"atoms": "O6–H23", "length_ang": 1.107, "bond_order": 0.51}, {"atoms": "O11–H23", "length_ang": 1.331, "bond_order": 0.31}]}, {"point": "intermediate 3", "what": "an adduct", "molecules": "Si₃H₁₀PO₇F₂⁻ + 2 H₂O", "free_energy_at_25_C_kJ_per_mol": {"ωB97M-V": 36.2, "PBE0-D3(BJ)": 41.4, "r²SCAN-D4": 30.4, "LC-ωPBE-D3(BJ)": 32.1, "ωB97M-V in C-PCM": 38.6}, "energy_without_thermal_terms_by_ωB97M-V_kJ_per_mol": -41.0, "centre": "Si2", "centre's_charge": 1.9, "centre's_neighbours": [{"atoms": "Si2–O6", "group": "OH(Si), which leaves", "length_ang": 1.876, "bond_order": 0.4, "charge": -0.84, "hydrogen_bonds_accepted": 0}, {"atoms": "Si2–F1", "group": "F", "length_ang": 1.703, "bond_order": 0.51, "charge": -0.6, "hydrogen_bonds_accepted": 1, "angle_from_the_leaving_atom": 172}, {"atoms": "Si2–F3", "group": "F", "length_ang": 1.684, "bond_order": 0.51, "charge": -0.62, "hydrogen_bonds_accepted": 0, "angle_from_the_leaving_atom": 86}, {"atoms": "Si2–O4", "group": "O(Si)", "length_ang": 1.696, "bond_order": 0.62, "charge": -1.03, "hydrogen_bonds_accepted": 0, "angle_from_the_leaving_atom": 92}, {"atoms": "Si2–O12", "group": "O(P)", "length_ang": 1.729, "bond_order": 0.56, "charge": -0.99, "hydrogen_bonds_accepted": 0, "angle_from_the_leaving_atom": 88}, {"atoms": "Si2–O14", "group": "OH₂", "length_ang": 1.914, "bond_order": 0.4, "charge": -0.7, "hydrogen_bonds_accepted": 0, "angle_from_the_leaving_atom": 85}]}, {"point": "saddle 4", "what": "Between the two ends of its descents, H22 moves from O14 to O10.", "unstable_mode_per_cm": "709i", "that_mode_mostly_changes": ["O14–H22", "O10–H22"], "free_energy_at_25_C_kJ_per_mol": {"ωB97M-V": 30.9, "PBE0-D3(BJ)": 34.3, "r²SCAN-D4": 22.0, "LC-ωPBE-D3(BJ)": 25.5, "ωB97M-V in C-PCM": 29.2}, "energy_without_thermal_terms_by_ωB97M-V_kJ_per_mol": -37.4, "note": "By ωB97M-V, with the thermal terms, it lies under a neighbouring minimum, and so is no barrier from that side.", "centre": "Si2", "centre's_charge": 1.89, "centre's_neighbours": [{"atoms": "Si2–O6", "group": "OH(Si), which leaves", "length_ang": 1.899, "bond_order": 0.38, "charge": -0.84, "hydrogen_bonds_accepted": 0}, {"atoms": "Si2–F1", "group": "F", "length_ang": 1.709, "bond_order": 0.5, "charge": -0.6, "hydrogen_bonds_accepted": 1, "angle_from_the_leaving_atom": 175}, {"atoms": "Si2–F3", "group": "F", "length_ang": 1.691, "bond_order": 0.51, "charge": -0.62, "hydrogen_bonds_accepted": 0, "angle_from_the_leaving_atom": 86}, {"atoms": "Si2–O4", "group": "O(Si)", "length_ang": 1.707, "bond_order": 0.61, "charge": -1.03, "hydrogen_bonds_accepted": 0, "angle_from_the_leaving_atom": 91}, {"atoms": "Si2–O12", "group": "O(P)", "length_ang": 1.76, "bond_order": 0.52, "charge": -0.99, "hydrogen_bonds_accepted": 0, "angle_from_the_leaving_atom": 88}, {"atoms": "Si2–O14", "group": "OH", "length_ang": 1.823, "bond_order": 0.49, "charge": -0.78, "hydrogen_bonds_accepted": 1, "angle_from_the_leaving_atom": 86}], "other_changing_bonds": [{"atoms": "O10–H22", "length_ang": 1.189, "bond_order": 0.43}, {"atoms": "O14–H22", "length_ang": 1.224, "bond_order": 0.4}]}, {"point": "intermediate 4", "what": "an adduct", "molecules": "Si₃H₁₀PO₇F₂⁻ + 2 H₂O", "free_energy_at_25_C_kJ_per_mol": {"ωB97M-V": 32.3, "PBE0-D3(BJ)": 39.2, "r²SCAN-D4": 28.4, "LC-ωPBE-D3(BJ)": 29.4, "ωB97M-V in C-PCM": 27.7}, "energy_without_thermal_terms_by_ωB97M-V_kJ_per_mol": -42.1, "centre": "Si2", "centre's_charge": 1.89, "centre's_neighbours": [{"atoms": "Si2–O6", "group": "OH(Si), which leaves", "length_ang": 1.922, "bond_order": 0.37, "charge": -0.83, "hydrogen_bonds_accepted": 0}, {"atoms": "Si2–F1", "group": "F", "length_ang": 1.714, "bond_order": 0.49, "charge": -0.6, "hydrogen_bonds_accepted": 1, "angle_from_the_leaving_atom": 178}, {"atoms": "Si2–F3", "group": "F", "length_ang": 1.697, "bond_order": 0.5, "charge": -0.62, "hydrogen_bonds_accepted": 0, "angle_from_the_leaving_atom": 86}, {"atoms": "Si2–O4", "group": "O(Si)", "length_ang": 1.715, "bond_order": 0.6, "charge": -1.03, "hydrogen_bonds_accepted": 0, "angle_from_the_leaving_atom": 89}, {"atoms": "Si2–O12", "group": "O(P)", "length_ang": 1.779, "bond_order": 0.49, "charge": -0.98, "hydrogen_bonds_accepted": 0, "angle_from_the_leaving_atom": 87}, {"atoms": "Si2–O14", "group": "OH", "length_ang": 1.767, "bond_order": 0.56, "charge": -0.86, "hydrogen_bonds_accepted": 1, "angle_from_the_leaving_atom": 87}]}, {"point": "saddle 5", "what": "Between the two ends of its descents, Si2–O6 breaks.", "unstable_mode_per_cm": "62i", "that_mode_mostly_changes": ["Si2–O6"], "free_energy_at_25_C_kJ_per_mol": {"ωB97M-V": 38.4, "PBE0-D3(BJ)": 46.5, "r²SCAN-D4": 38.0, "LC-ωPBE-D3(BJ)": 39.0, "ωB97M-V in C-PCM": 32.1}, "energy_without_thermal_terms_by_ωB97M-V_kJ_per_mol": -31.8, "centre": "Si2", "centre's_charge": 1.93, "centre's_neighbours": [{"atoms": "Si2–O6", "group": "OH(Si), which leaves", "length_ang": 2.525, "bond_order": 0.12, "charge": -0.89, "hydrogen_bonds_accepted": 0}, {"atoms": "Si2–F1", "group": "F", "length_ang": 1.666, "bond_order": 0.54, "charge": -0.59, "hydrogen_bonds_accepted": 1, "angle_from_the_leaving_atom": 180}, {"atoms": "Si2–F3", "group": "F", "length_ang": 1.68, "bond_order": 0.53, "charge": -0.63, "hydrogen_bonds_accepted": 0, "angle_from_the_leaving_atom": 84}, {"atoms": "Si2–O4", "group": "O(Si)", "length_ang": 1.682, "bond_order": 0.65, "charge": -1.02, "hydrogen_bonds_accepted": 0, "angle_from_the_leaving_atom": 80}, {"atoms": "Si2–O12", "group": "O(P)", "length_ang": 1.774, "bond_order": 0.5, "charge": -0.98, "hydrogen_bonds_accepted": 0, "angle_from_the_leaving_atom": 85}, {"atoms": "Si2–O14", "group": "OH", "length_ang": 1.711, "bond_order": 0.63, "charge": -0.86, "hydrogen_bonds_accepted": 1, "angle_from_the_leaving_atom": 80}]}, {"point": "the products' complex", "molecules": "Si₂H₆PO₆F₂⁻ + SiH₄O + 2 H₂O", "free_energy_at_25_C_kJ_per_mol": {"ωB97M-V": 16.0, "PBE0-D3(BJ)": 19.4, "r²SCAN-D4": 14.8, "LC-ωPBE-D3(BJ)": 14.6, "ωB97M-V in C-PCM": 14.6}, "energy_without_thermal_terms_by_ωB97M-V_kJ_per_mol": -56.0, "centre": "Si2", "centre's_charge": 1.96, "centre's_neighbours": [{"atoms": "Si2–O6", "group": "OH(Si), which leaves", "length_ang": 4.276, "bond_order": 0, "charge": -0.89, "hydrogen_bonds_accepted": 1}, {"atoms": "Si2–F1", "group": "F", "length_ang": 1.723, "bond_order": 0.49, "charge": -0.64, "hydrogen_bonds_accepted": 0}, {"atoms": "Si2–F3", "group": "F", "length_ang": 1.64, "bond_order": 0.59, "charge": -0.6, "hydrogen_bonds_accepted": 0}, {"atoms": "Si2–O4", "group": "O(Si)", "length_ang": 1.654, "bond_order": 0.68, "charge": -1.02, "hydrogen_bonds_accepted": 0}, {"atoms": "Si2–O8", "group": "O(P)", "length_ang": 1.773, "bond_order": 0.51, "charge": -0.99, "hydrogen_bonds_accepted": 0}, {"atoms": "Si2–O13", "group": "OH", "length_ang": 1.672, "bond_order": 0.69, "charge": -0.87, "hydrogen_bonds_accepted": 1}]}], "barrier": {"at_25_C_kJ_per_mol": {"ωB97M-V": 38.4, "PBE0-D3(BJ)": 46.5, "r²SCAN-D4": 38.8, "LC-ωPBE-D3(BJ)": 39.0, "ωB97M-V in C-PCM": 41.6}, "range_over_the_methods_kJ_per_mol": 8.1, "that_range_as_percent_of_ωB97M-V's_barrier": 21, "by_ωB97M-V_it_runs": "from the separate reactants to saddle 5", "its_parts_by_ωB97M-V_kJ_per_mol": {"energy_in_a_vacuum": -148.5, "the_continuum": 116.7, "zero_point_energy": 7.1, "thermal_enthalpy": -3.6, "minus_T_times_entropy": 66.8}, "the_same_rise_by_the_structures'_B3LYP-D4_kJ_per_mol": 53.8}, "rates": [{"celsius": 25, "barrier_by_ωB97M-V_kJ_per_mol": 38.4, "log10_of_the_rate_per_second_with_1_mol_per_L_of_etchant": {"ωB97M-V": 6.1, "PBE0-D3(BJ)": 4.6, "r²SCAN-D4": 6.0, "LC-ωPBE-D3(BJ)": 6.0, "ωB97M-V in C-PCM": 5.5}, "log10_of_the_dilute_rate_constant_from_the_separate_reactants_by_ωB97M-V_L_per_mol_s": 6.1}, {"celsius": 80, "barrier_by_ωB97M-V_kJ_per_mol": 50.3, "log10_of_the_rate_per_second_with_1_mol_per_L_of_etchant": {"ωB97M-V": 5.4, "PBE0-D3(BJ)": 4.2, "r²SCAN-D4": 5.5, "LC-ωPBE-D3(BJ)": 5.3, "ωB97M-V in C-PCM": 5.3}}, {"celsius": 160, "barrier_by_ωB97M-V_kJ_per_mol": 67.4, "log10_of_the_rate_per_second_with_1_mol_per_L_of_etchant": {"ωB97M-V": 4.8, "PBE0-D3(BJ)": 3.8, "r²SCAN-D4": 4.9, "LC-ωPBE-D3(BJ)": 4.8, "ωB97M-V in C-PCM": 4.6}}], "another_path": {"mechanism": "associative: the centre takes a new group, and the bond breaks afterwards", "points": ["the reactants' complex", "saddle 1", "intermediate 1", {"point": "saddle 6", "what": "Between the two ends of its descents, Si2–O6 breaks and H24 moves from O12 to O6.", "unstable_mode_per_cm": "112i", "that_mode_mostly_changes": ["Si2–O6"], "free_energy_at_25_C_kJ_per_mol": {"ωB97M-V": 42.9, "PBE0-D3(BJ)": 43.3, "r²SCAN-D4": 39.2, "LC-ωPBE-D3(BJ)": 42.4, "ωB97M-V in C-PCM": 38.8}, "energy_without_thermal_terms_by_ωB97M-V_kJ_per_mol": -22.0, "centre": "Si2", "centre's_charge": 2.0, "centre's_neighbours": [{"atoms": "Si2–O6", "group": "OH(Si), which leaves", "length_ang": 2.206, "bond_order": 0.23, "charge": -0.87, "hydrogen_bonds_accepted": 0}, {"atoms": "Si2–F1", "group": "F", "length_ang": 1.608, "bond_order": 0.63, "charge": -0.57, "hydrogen_bonds_accepted": 0, "angle_from_the_leaving_atom": 80}, {"atoms": "Si2–F3", "group": "F", "length_ang": 1.648, "bond_order": 0.56, "charge": -0.59, "hydrogen_bonds_accepted": 1, "angle_from_the_leaving_atom": 175}, {"atoms": "Si2–O4", "group": "O(Si)", "length_ang": 1.611, "bond_order": 0.76, "charge": -1.01, "hydrogen_bonds_accepted": 0, "angle_from_the_leaving_atom": 84}, {"atoms": "Si2–O11", "group": "O(P)", "length_ang": 1.627, "bond_order": 0.72, "charge": -0.99, "hydrogen_bonds_accepted": 0, "angle_from_the_leaving_atom": 85}], "other_changing_bonds": [{"atoms": "O6–H24", "length_ang": 1.027, "bond_order": 0.64}, {"atoms": "O12–H24", "length_ang": 1.522, "bond_order": 0.18}]}, "the products' complex"], "barrier_at_25_C_kJ_per_mol": {"ωB97M-V": 42.9, "PBE0-D3(BJ)": 43.3, "r²SCAN-D4": 39.9, "LC-ωPBE-D3(BJ)": 42.4, "ωB97M-V in C-PCM": 41.8}}, "a_third_path": {"mechanism": "associative: the centre takes a new group, and the bond breaks afterwards", "points": ["the reactants' complex", "saddle 1", "intermediate 1", {"point": "saddle 7", "what": "Between the two ends of its descents, H22 moves from O10 to O14 and H27 moves from O14 to O6.", "unstable_mode_per_cm": "513i", "that_mode_mostly_changes": ["O14–H27", "O6–H27"], "free_energy_at_25_C_kJ_per_mol": {"ωB97M-V": 40.0, "PBE0-D3(BJ)": 37.8, "r²SCAN-D4": 30.1, "LC-ωPBE-D3(BJ)": 34.3, "ωB97M-V in C-PCM": 42.5}, "energy_without_thermal_terms_by_ωB97M-V_kJ_per_mol": -27.3, "note": "By ωB97M-V, with the thermal terms, it lies under a neighbouring minimum, and so is no barrier from that side.", "centre": "Si2", "centre's_charge": 1.97, "centre's_neighbours": [{"atoms": "Si2–O6", "group": "OH(Si), which leaves", "length_ang": 1.833, "bond_order": 0.45, "charge": -0.9, "hydrogen_bonds_accepted": 0}, {"atoms": "Si2–F1", "group": "F", "length_ang": 1.627, "bond_order": 0.61, "charge": -0.59, "hydrogen_bonds_accepted": 0, "angle_from_the_leaving_atom": 89}, {"atoms": "Si2–F3", "group": "F", "length_ang": 1.709, "bond_order": 0.51, "charge": -0.61, "hydrogen_bonds_accepted": 1, "angle_from_the_leaving_atom": 177}, {"atoms": "Si2–O4", "group": "O(Si)", "length_ang": 1.648, "bond_order": 0.69, "charge": -1.01, "hydrogen_bonds_accepted": 0, "angle_from_the_leaving_atom": 87}, {"atoms": "Si2–O12", "group": "O(P)", "length_ang": 1.65, "bond_order": 0.67, "charge": -0.99, "hydrogen_bonds_accepted": 0, "angle_from_the_leaving_atom": 91}], "other_changing_bonds": [{"atoms": "O6–H27", "length_ang": 1.174, "bond_order": 0.44}, {"atoms": "O10–H22", "length_ang": 1.546, "bond_order": 0.18}, {"atoms": "O14–H22", "length_ang": 1.024, "bond_order": 0.66}, {"atoms": "O14–H27", "length_ang": 1.243, "bond_order": 0.39}]}, {"point": "intermediate 5", "what": "an adduct", "molecules": "Si₃H₈PO₆F₂⁻ + 3 H₂O", "free_energy_at_25_C_kJ_per_mol": {"ωB97M-V": 41.7, "PBE0-D3(BJ)": 42.5, "r²SCAN-D4": 36.4, "LC-ωPBE-D3(BJ)": 37.9, "ωB97M-V in C-PCM": 43.6}, "energy_without_thermal_terms_by_ωB97M-V_kJ_per_mol": -30.7, "centre": "Si2", "centre's_charge": 1.97, "centre's_neighbours": [{"atoms": "Si2–O6", "group": "OH(Si), which leaves", "length_ang": 1.881, "bond_order": 0.41, "charge": -0.85, "hydrogen_bonds_accepted": 0}, {"atoms": "Si2–F1", "group": "F", "length_ang": 1.622, "bond_order": 0.61, "charge": -0.59, "hydrogen_bonds_accepted": 0, "angle_from_the_leaving_atom": 88}, {"atoms": "Si2–F3", "group": "F", "length_ang": 1.694, "bond_order": 0.52, "charge": -0.61, "hydrogen_bonds_accepted": 1, "angle_from_the_leaving_atom": 177}, {"atoms": "Si2–O4", "group": "O(Si)", "length_ang": 1.643, "bond_order": 0.69, "charge": -1.01, "hydrogen_bonds_accepted": 0, "angle_from_the_leaving_atom": 85}, {"atoms": "Si2–O12", "group": "O(P)", "length_ang": 1.641, "bond_order": 0.69, "charge": -0.99, "hydrogen_bonds_accepted": 0, "angle_from_the_leaving_atom": 91}]}, {"point": "saddle 8", "what": "Between the two ends of its descents, Si2–O6 breaks.", "unstable_mode_per_cm": "107i", "that_mode_mostly_changes": ["Si2–O6"], "free_energy_at_25_C_kJ_per_mol": {"ωB97M-V": 44.6, "PBE0-D3(BJ)": 47.1, "r²SCAN-D4": 40.6, "LC-ωPBE-D3(BJ)": 44.9, "ωB97M-V in C-PCM": 47.5}, "energy_without_thermal_terms_by_ωB97M-V_kJ_per_mol": -26.1, "centre": "Si2", "centre's_charge": 2.0, "centre's_neighbours": [{"atoms": "Si2–O6", "group": "OH(Si), which leaves", "length_ang": 2.185, "bond_order": 0.24, "charge": -0.86, "hydrogen_bonds_accepted": 0}, {"atoms": "Si2–F1", "group": "F", "length_ang": 1.614, "bond_order": 0.61, "charge": -0.56, "hydrogen_bonds_accepted": 0, "angle_from_the_leaving_atom": 80}, {"atoms": "Si2–F3", "group": "F", "length_ang": 1.648, "bond_order": 0.57, "charge": -0.6, "hydrogen_bonds_accepted": 1, "angle_from_the_leaving_atom": 174}, {"atoms": "Si2–O4", "group": "O(Si)", "length_ang": 1.611, "bond_order": 0.76, "charge": -1.01, "hydrogen_bonds_accepted": 0, "angle_from_the_leaving_atom": 85}, {"atoms": "Si2–O11", "group": "O(P)", "length_ang": 1.619, "bond_order": 0.72, "charge": -0.99, "hydrogen_bonds_accepted": 0, "angle_from_the_leaving_atom": 85}]}, "the products' complex"], "barrier_at_25_C_kJ_per_mol": {"ωB97M-V": 44.6, "PBE0-D3(BJ)": 47.1, "r²SCAN-D4": 41.3, "LC-ωPBE-D3(BJ)": 44.9, "ωB97M-V in C-PCM": 50.5}}, "net_reaction": {"about": "That bond's reaction with the neutral reagent, between separate molecules in the continuum with no explicit water, each at 1 mol/L but for water, which is pure. Against eight measured equilibria, ωB97M-V's net reactions are 28 kJ/mol (109%) too favourable for the four in which HF replaces a borate's OH, and 6 (47%) off on average for the rest.", "smiles": "F[Si](F)(O[SiH3])O[SiH3] + O=P(O)(O)O >> O=P(O)(O)O[Si](F)(F)O[SiH3] + O[SiH3]", "free_energy_at_25_C_kJ_per_mol": {"ωB97M-V": 22.4, "PBE0-D3(BJ)": 22.9, "r²SCAN-D4": 22.5, "LC-ωPBE-D3(BJ)": 22.6, "CCSD(T)": 23.3, "ωB97M-V in C-PCM": 24.5}, "energy_without_thermal_terms_by_ωB97M-V_kJ_per_mol": 15.6}, "other_saddles_or_held_points": {"about": "These are the structures' own B3LYP-D4 energies, with no thermal terms, above the reactants' complex. None is on the paths above.", "list": [{"between": ["intermediate 4", "intermediate 2"], "is_a_saddle": true, "energy_kJ_per_mol": 19.2, "changing_bonds_ang": ["O–H 1.40", "O–H 1.13", "O–H 1.48", "O–H 1.31", "O–H 1.08", "O–H 1.05"]}]}, "starts_in_the_search": 9158, "series": ["Si–OSiH₃, with F or OSiH₃ on the centre, in which what changes is the number of OSiH₃ groups on the centre", "Si(OSiH₃)–OSiH₃, with OH or F on the centre, in which what changes is the number of F groups on the centre", "Si(OSiH₃)F₂–OSiH₃ with each etchant"], "structures_ang": {"the separate cluster": ["F 0.261 2.665 0.626", "Si -0.542 1.388 0.104", "F -1.991 1.951 -0.260", "O 0.155 0.840 -1.214", "Si 0.895 -0.224 -2.245", "O -0.681 0.331 1.283", "Si -0.407 -1.057 2.145", "H 0.279 -0.064 -3.579", "H 0.693 -1.600 -1.737", "H 2.336 0.105 -2.293", "H 0.588 -1.880 1.422", "H 0.105 -0.674 3.479", "H -1.691 -1.781 2.269"], "the reactants' complex": ["F 0.398 -4.588 -0.657", "Si 0.216 -3.030 -0.315", "F -0.732 -3.086 0.982", "O 1.677 -2.504 0.034", "Si 2.665 -1.279 0.568", "O -0.551 -2.404 -1.564", "Si -1.536 -1.213 -2.169", "O -1.128 -0.796 2.587", "P -0.710 0.351 1.540", "O 0.085 1.365 2.313", "O -0.067 -0.267 0.327", "O -2.142 0.952 1.148", "O -1.888 2.647 -0.891", "O 0.710 1.893 -1.237", "O 1.819 3.009 1.068", "H 2.699 -0.163 -0.395", "H 4.014 -1.894 0.631", "H 2.281 -0.840 1.923", "H -2.170 -1.805 -3.371", "H -2.584 -0.855 -1.194", "H -0.738 -0.042 -2.575", "H -2.100 1.591 0.374", "H -2.402 2.382 -1.669", "H 1.176 2.402 -0.535", "H 1.537 3.916 1.259", "H 1.184 2.430 1.568", "H -0.943 2.445 -1.121", "H -1.278 -1.657 2.157", "H 0.509 1.038 -0.787"], "saddle 1": ["F -1.765 -1.015 1.309", "Si -0.301 -1.324 1.884", "F -0.756 -2.095 3.245", "O 0.483 -0.062 2.510", "Si 1.373 1.267 2.073", "O 0.516 -2.501 1.144", "Si 1.482 -2.764 -0.180", "O -1.528 -0.467 -1.881", "P -0.334 0.304 -1.389", "O -0.700 1.857 -1.239", "O 0.739 0.343 -2.566", "O 0.329 -0.182 -0.124", "O 3.238 0.813 -1.769", "O -2.713 2.179 0.479", "O -3.944 0.170 -0.886", "H 0.554 2.279 1.380", "H 2.565 0.894 1.280", "H 1.837 1.841 3.361", "H 0.717 -2.709 -1.442", "H 1.982 -4.151 0.001", "H 2.642 -1.849 -0.205", "H -1.426 2.034 -0.571", "H 1.675 0.526 -2.264", "H 3.845 0.168 -2.164", "H 3.272 0.628 -0.816", "H -3.288 1.487 0.060", "H -3.189 3.015 0.360", "H -4.238 -0.563 -0.325", "H -3.070 -0.124 -1.262"], "intermediate 1": ["F 1.298 1.407 -0.761", "Si -0.042 1.153 0.363", "F -1.298 0.833 1.466", "O 0.484 2.420 1.279", "Si 1.720 3.506 1.162", "O -1.120 1.354 -0.869", "Si -1.017 1.713 -2.475", "O 0.707 -1.726 -1.443", "P 1.417 -1.463 -0.077", "O 2.797 -0.790 -0.468", "O 1.657 -2.664 0.758", "O 0.567 -0.398 0.688", "O -0.486 -3.423 2.316", "O -2.378 -1.729 1.233", "O -1.785 -2.221 -1.338", "H 1.601 4.410 2.331", "H 1.617 4.309 -0.080", "H 3.037 2.828 1.208", "H -2.408 1.768 -2.987", "H -0.273 0.670 -3.220", "H -0.372 3.030 -2.690", "H 2.656 0.128 -0.787", "H 0.320 -3.179 1.803", "H -1.721 -2.318 1.680", "H -0.265 -3.228 3.239", "H -2.067 -2.020 -0.399", "H -2.040 -0.824 1.380", "H -0.309 -1.926 -1.411", "H -2.296 -1.620 -1.901"], "saddle 2": ["F 1.736 1.994 -0.485", "Si 0.831 0.863 0.324", "F 1.487 1.493 1.759", "O -0.675 1.577 0.421", "Si -1.250 2.843 1.314", "O 0.649 -0.638 1.111", "Si 0.888 -1.059 2.692", "O -0.111 -2.298 -0.824", "P 0.743 -1.363 -1.792", "O -0.003 -1.408 -3.161", "O 2.154 -1.816 -1.943", "O 0.605 0.071 -1.223", "O -2.722 -0.101 -0.457", "O 3.414 -0.295 0.026", "O -2.413 -0.548 -3.101", "H -2.597 3.163 0.788", "H -0.367 4.025 1.176", "H -1.357 2.474 2.746", "H 0.446 -2.472 2.802", "H 2.319 -0.978 3.069", "H 0.077 -0.230 3.614", "H 3.610 -0.868 0.782", "H -2.495 0.301 -3.561", "H -1.980 0.473 -0.162", "H -2.551 -0.956 -0.032", "H -0.012 -1.934 0.092", "H 3.114 -0.913 -0.679", "H -2.567 -0.345 -2.137", "H -0.971 -1.057 -3.157"], "intermediate 2": ["F 1.671 1.132 0.946", "Si 0.263 0.577 0.176", "F 0.851 1.117 -1.335", "O -1.192 -0.081 -0.547", "Si -2.581 0.736 -0.885", "O -0.576 2.028 0.545", "Si -0.150 3.549 0.941", "O 1.612 -2.748 -1.731", "P 0.819 -2.460 -0.397", "O -0.723 -2.568 -0.734", "O 1.233 -3.445 0.641", "O 1.080 -0.991 -0.016", "O 1.331 -0.679 -3.319", "O -0.323 -0.111 1.881", "O 1.039 -2.043 3.000", "H -3.321 1.153 0.330", "H -3.438 -0.229 -1.626", "H -2.359 1.912 -1.760", "H 0.350 3.639 2.339", "H -1.356 4.408 0.827", "H 0.899 4.095 0.040", "H -0.550 0.576 2.528", "H 0.245 -0.810 2.346", "H -1.111 -1.626 -0.734", "H 0.548 -0.735 -3.888", "H 1.508 -2.006 -2.413", "H 1.183 -2.635 2.220", "H 1.122 0.020 -2.659", "H 1.926 -1.774 3.284"], "saddle 3": ["F 1.412 2.347 0.104", "Si 1.056 0.758 -0.342", "F 2.667 0.322 -0.441", "O 0.895 1.196 -1.980", "Si 0.262 0.470 -3.292", "O -0.717 1.165 0.036", "Si -1.413 2.683 0.205", "O 0.542 -0.920 -0.653", "P -0.571 -1.889 -0.151", "O -1.095 -2.663 -1.455", "O -1.711 -1.011 0.393", "O -0.053 -2.946 0.771", "O 1.202 0.335 1.505", "O 2.166 -2.057 2.029", "O -1.051 0.064 2.910", "H 0.214 1.467 -4.391", "H -1.125 -0.018 -3.053", "H 1.077 -0.686 -3.752", "H -2.870 2.428 0.270", "H -1.088 3.515 -0.971", "H -0.959 3.330 1.453", "H -1.534 -2.090 -2.108", "H -1.309 0.243 0.197", "H 1.673 -0.534 1.700", "H 0.368 0.316 2.060", "H 1.405 -2.506 1.574", "H 2.953 -2.304 1.519", "H -0.918 -0.543 3.654", "H -1.480 -0.474 2.211"], "intermediate 3": ["F 0.956 1.538 -1.514", "Si 0.843 0.705 -0.034", "F 2.217 1.479 0.557", "O -0.212 1.822 0.685", "Si -1.841 1.875 0.786", "O 0.927 -0.339 1.523", "Si 2.012 -0.121 2.802", "O -1.746 -1.101 -2.567", "P -0.756 -1.601 -1.421", "O 0.551 -2.087 -2.027", "O -1.515 -2.592 -0.581", "O -0.446 -0.313 -0.573", "O -0.712 1.111 -3.634", "O 2.083 -0.559 -0.758", "O -0.920 -1.991 1.942", "H -2.197 3.119 1.516", "H -2.398 0.723 1.543", "H -2.495 1.922 -0.547", "H 1.599 -1.129 3.804", "H 3.389 -0.388 2.344", "H 1.880 1.237 3.363", "H 1.605 -1.248 -1.365", "H 0.139 -1.019 1.682", "H -0.112 1.350 -2.895", "H -1.363 1.830 -3.672", "H -1.404 -0.285 -3.040", "H 2.804 -0.153 -1.266", "H -1.673 -1.509 2.319", "H -1.218 -2.277 1.029"], "saddle 4": ["F 0.916 1.609 -1.505", "Si 0.860 0.722 -0.045", "F 2.208 1.530 0.579", "O -0.209 1.819 0.709", "Si -1.835 1.871 0.818", "O 0.929 -0.337 1.529", "Si 2.036 -0.143 2.789", "O -1.663 -1.132 -2.625", "P -0.771 -1.571 -1.392", "O 0.605 -2.056 -1.912", "O -1.536 -2.583 -0.598", "O -0.491 -0.277 -0.569", "O -0.636 1.061 -3.671", "O 2.012 -0.491 -0.768", "O -0.943 -1.997 1.969", "H -2.188 3.102 1.574", "H -2.398 0.710 1.558", "H -2.502 1.947 -0.508", "H 1.649 -1.172 3.780", "H 3.404 -0.393 2.299", "H 1.911 1.202 3.384", "H 1.416 -1.339 -1.420", "H 0.144 -1.000 1.691", "H -0.077 1.342 -2.913", "H -1.300 1.762 -3.769", "H -1.310 -0.310 -3.092", "H 2.709 -0.081 -1.303", "H -1.694 -1.514 2.348", "H -1.245 -2.281 1.063"], "intermediate 4": ["F 0.946 1.621 -1.498", "Si 0.884 0.726 -0.038", "F 2.216 1.542 0.624", "O -0.192 1.845 0.692", "Si -1.816 1.903 0.801", "O 0.877 -0.305 1.585", "Si 1.950 -0.097 2.867", "O -1.756 -1.015 -2.607", "P -0.874 -1.497 -1.393", "O 0.483 -2.038 -1.987", "O -1.628 -2.527 -0.621", "O -0.508 -0.253 -0.556", "O -0.706 1.166 -3.601", "O 1.972 -0.495 -0.708", "O -0.979 -2.018 1.971", "H -2.165 3.144 1.543", "H -2.388 0.755 1.555", "H -2.489 1.968 -0.524", "H 1.533 -1.102 3.872", "H 3.331 -0.367 2.422", "H 1.823 1.261 3.433", "H 1.253 -1.484 -1.566", "H 0.106 -0.979 1.718", "H -0.071 1.389 -2.883", "H -0.160 1.013 -4.387", "H -1.379 -0.195 -3.069", "H 2.770 -0.114 -1.100", "H -1.733 -1.572 2.390", "H -1.298 -2.273 1.066"], "saddle 5": ["F 0.825 1.863 -1.773", "Si 0.951 0.903 -0.418", "F 2.398 1.556 0.130", "O 0.108 1.842 0.694", "Si -1.464 1.877 1.161", "O 1.147 -0.551 1.637", "Si 1.481 0.134 3.109", "O -1.875 -0.812 -2.705", "P -1.114 -1.271 -1.405", "O 0.134 -2.128 -1.865", "O -2.046 -2.054 -0.550", "O -0.541 -0.007 -0.723", "O -0.490 0.959 -4.039", "O 1.816 -0.417 -1.080", "O -0.716 -2.475 1.793", "H -1.584 2.972 2.157", "H -1.901 0.616 1.807", "H -2.379 2.180 0.031", "H 1.742 -0.938 4.106", "H 2.687 0.974 2.955", "H 0.355 0.961 3.610", "H 0.980 -1.615 -1.635", "H 0.453 -1.270 1.644", "H 0.048 1.346 -3.318", "H 0.152 0.557 -4.646", "H -1.356 -0.155 -3.278", "H 2.771 -0.406 -0.929", "H -1.297 -2.272 2.542", "H -1.285 -2.371 0.989"], "the products' complex": ["F 2.703 -2.171 -0.551", "Si 1.230 -1.378 -0.964", "F 1.370 -1.982 -2.483", "O 1.900 0.110 -0.696", "Si 3.399 0.667 -0.305", "O -0.888 1.834 0.902", "Si 0.200 1.488 2.108", "O -0.338 -0.666 -1.386", "P -0.889 0.450 -2.299", "O -2.461 0.372 -2.113", "O -0.421 1.843 -1.702", "O -0.540 0.385 -3.737", "O 0.423 -2.257 0.207", "O -2.070 -2.074 1.265", "O -3.009 0.280 0.478", "H 4.422 0.190 -1.267", "H 3.341 2.146 -0.364", "H 3.785 0.254 1.067", "H -0.310 1.980 3.413", "H 1.447 2.203 1.763", "H 0.447 0.032 2.212", "H -2.756 0.332 -1.154", "H -0.529 1.906 -0.707", "H 0.997 -2.846 0.718", "H -1.160 -2.127 0.876", "H -2.728 -0.620 0.817", "H -1.936 -2.109 2.224", "H -3.895 0.455 0.831", "H -1.732 1.303 0.847"], "saddle 6": ["F 2.868 -0.587 0.306", "Si 1.272 -0.463 0.462", "F 1.032 -2.083 0.645", "O 0.668 0.023 1.874", "Si 0.319 1.386 2.752", "O 1.785 1.666 0.190", "Si 3.294 2.379 0.246", "O -0.929 0.239 -2.950", "P -0.654 0.745 -1.569", "O -1.916 0.633 -0.622", "O 0.412 -0.277 -0.907", "O -0.098 2.139 -1.419", "O -1.525 -3.147 1.206", "O -2.045 -2.228 -3.143", "O -3.018 -1.706 -0.619", "H 1.565 2.076 3.152", "H -0.396 0.915 3.959", "H -0.552 2.296 1.978", "H 4.106 1.989 -0.930", "H 3.109 3.849 0.256", "H 3.946 1.929 1.493", "H -2.369 -0.284 -0.612", "H -1.747 -2.881 2.112", "H 1.077 2.032 -0.457", "H -0.611 -2.832 1.073", "H -2.717 -2.210 -3.841", "H -2.739 -2.025 -1.512", "H -1.633 -1.325 -3.154", "H -2.507 -2.249 0.029"], "saddle 7": ["F -0.442 2.112 -1.943", "Si -0.129 1.087 -0.718", "F -0.526 2.306 0.413", "O 1.395 0.946 -0.107", "Si 2.366 1.737 0.971", "O 0.364 -0.176 -1.952", "Si 1.901 -0.841 -2.097", "O -0.578 -1.926 0.822", "P -1.911 -1.234 0.288", "O -2.404 -2.055 -0.875", "O -2.870 -0.971 1.412", "O -1.434 0.189 -0.258", "O -1.705 1.155 2.771", "O -1.450 -1.264 -3.111", "O 0.140 -0.855 3.135", "H 3.699 1.100 0.879", "H 1.843 1.594 2.350", "H 2.472 3.172 0.621", "H 2.282 -1.612 -0.897", "H 2.901 0.204 -2.402", "H 1.785 -1.763 -3.253", "H -1.933 -1.625 -2.284", "H -2.251 0.461 2.329", "H -0.428 -0.044 3.104", "H -1.337 1.668 2.027", "H -2.049 -0.628 -3.537", "H -0.503 -0.660 -2.579", "H -0.246 -1.548 1.694", "H 1.051 -0.530 3.202"], "intermediate 5": ["F 0.039 2.494 -1.509", "Si 0.071 1.262 -0.455", "F -0.135 2.317 0.855", "O 1.504 0.698 0.117", "Si 2.585 1.059 1.318", "O 0.397 0.121 -1.915", "Si 1.788 -0.822 -2.127", "O -1.026 -1.876 0.318", "P -2.177 -0.812 0.026", "O -2.847 -1.213 -1.258", "O -3.039 -0.607 1.238", "O -1.394 0.564 -0.217", "O -0.074 -1.551 2.764", "O -1.571 -0.329 -3.375", "O -1.451 0.820 2.996", "H 3.752 0.174 1.110", "H 1.988 0.797 2.647", "H 3.003 2.477 1.223", "H 1.923 -1.826 -1.055", "H 2.977 0.046 -2.219", "H 1.554 -1.499 -3.423", "H -1.989 0.482 -3.704", "H -0.441 -0.652 2.959", "H -1.013 1.454 2.400", "H 0.886 -1.470 2.862", "H -2.167 -0.674 -2.641", "H -0.408 -0.025 -2.587", "H -0.612 -1.787 1.232", "H -2.123 0.379 2.420"], "saddle 8": ["F 0.800 -1.652 0.377", "Si -0.320 -0.657 0.979", "F -1.385 -1.863 1.337", "O -0.109 -0.097 2.474", "Si 0.748 1.006 3.365", "O 1.227 0.784 0.428", "Si 2.771 0.440 -0.119", "O -0.387 0.025 -2.398", "P -1.631 0.552 -1.558", "O -2.880 -0.204 -1.904", "O -1.259 0.187 -0.034", "O -1.653 2.047 -1.666", "O 0.256 3.094 -0.135", "O -0.219 -2.608 -2.434", "O -2.639 -2.818 -1.165", "H 2.198 0.721 3.291", "H 0.283 0.853 4.762", "H 0.468 2.381 2.894", "H 2.727 -0.242 -1.432", "H 3.489 1.729 -0.248", "H 3.434 -0.423 0.882", "H -2.830 -1.882 -1.431", "H -0.507 2.803 -0.711", "H 0.857 1.717 0.226", "H -0.145 3.481 0.659", "H 0.474 -2.833 -1.794", "H -1.070 -2.817 -1.969", "H -0.305 -0.979 -2.451", "H -2.392 -2.746 -0.227"]}, "run_times": ["search by a learned potential (OrbMol-v2) plus a model of solvation (29 atoms): 1,018 s on 32 vCPUs (AMD EPYC).", "convergence of saddles, with the descents to their ends, by B3LYP-D4 in C-PCM water, in PySCF, 10 runs (29 atoms): 383 to 1,273 s each on 16 vCPUs (AMD EPYC).", "relaxation of the lowest candidates by B3LYP-D4 in C-PCM water, in PySCF, 7 runs (29 atoms): 457 to 935 s each on 16 vCPUs (AMD EPYC, Intel Xeon).", "vibrations by B3LYP-D4 in C-PCM water, in PySCF, 15 runs (29 atoms): 614 to 1,495 s each on 32 vCPUs (AMD EPYC, Intel Xeon).", "def2-TZVPD single points in PySCF, in four functionals in SMD water, and in ωB97M-V also in C-PCM and a vacuum, 15 runs (29 atoms): 655 to 1,096 s each on 8 vCPUs (AMD EPYC, Intel Xeon).", "search by a learned potential (OrbMol-v2) plus a model of solvation, 3 runs (13 to 16 atoms): 125 to 438 s each on 16 vCPUs (AMD EPYC).", "relaxation of the lowest candidates by B3LYP-D4 in C-PCM water, in PySCF, 4 runs (6 to 16 atoms): 17 to 272 s each on 4 vCPUs (AMD EPYC).", "vibrations by B3LYP-D4 in C-PCM water, in PySCF, 3 runs (13 to 16 atoms): 110 to 302 s each on 16 vCPUs (AMD EPYC, Intel Xeon).", "search by a learned potential (OrbMol-v2) plus a model of solvation, 2 runs (6 to 8 atoms): 18 to 161 s each on 4 vCPUs (AMD EPYC).", "vibrations by B3LYP-D4 in C-PCM water, in PySCF, 2 runs (6 to 8 atoms): 21 to 79 s each on 4 vCPUs (AMD EPYC).", "relaxation of the lowest candidates by B3LYP-D4 in C-PCM water, in PySCF (15 atoms): 228 s on 8 vCPUs (AMD EPYC).", "def2-TZVPD single points in PySCF, in four functionals in SMD water, and in ωB97M-V also in C-PCM and a vacuum, 5 runs (6 to 16 atoms): 39 to 317 s each on 4 vCPUs (AMD EPYC)."]}